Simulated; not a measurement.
{"formula": "SrCuAg", "space_group": "I-4m2", "property": "electric field gradients and quadrupole couplings", "method": {"name": "r²SCAN", "program": "dft", "known_error": "In our tests on 74 crystals, 83 quadrupole couplings of various elements lay typically 10% from the measured ones, and within 25% four times in five, though small ones can be far off."}, "notes": ["The gradients are for atoms at rest. Vzz is the tensor's principal value of largest size. A coupling is the size of eQVzz/h, for the isotope's tabulated quadrupole moment Q (Stone, IAEA, INDC(NDS)-0833, 2021). A site's number counts its element's sites in the structure's order."], "caution": "Some of these results are doubtful; see the notes after them.", "values": {"sites": {"Sr1": {"Vzz_1e21_V_per_m2": 1.75, "asymmetry": 0.0, "isotope": "87Sr", "quadrupole_coupling_size_MHz": 12.9, "highest_NQR_line_MHz": 2.15}, "Sr2": {"Vzz_1e21_V_per_m2": 1.35, "asymmetry": 0.0, "isotope": "87Sr", "quadrupole_coupling_size_MHz": 9.99, "highest_NQR_line_MHz": 1.66}, "Cu": {"Vzz_1e21_V_per_m2": 4.05, "asymmetry": 0.36, "Vzz_axis": "at right angles to c", "isotope": "63Cu", "quadrupole_coupling_size_MHz": 21.5, "highest_NQR_line_MHz": 11.0}, "Ag": {"Vzz_1e21_V_per_m2": 9.21, "asymmetry": 0.24}}}, "structure": {"cell": {"a": 4.335, "c": 15.768}, "sites": [["Sr", "2a", 0, 0, 0], ["Sr", "2c", 0, 0.5, 0.25], ["Cu", "4e", 0, 0, 0.4246], ["Ag", "4f", 0, 0.5, 0.6627]], "relaxed_in": "r²SCAN", "starting_structure": "a calculated one from the Alexandria database"}, "ground_state": {"method": "r²SCAN", "program": "dft", "energy_above_hull_meV_per_atom": 64, "magnetic_order": "none"}, "notes_on_the_results": {"notes": ["By Löwdin's projections, Cu's d orbitals hold 9.81 electrons, and dxy + dx²−y² − (dxz + dyz)/2 − dz² is −0.01, with z along the axis of Vzz. These counts move charge from anions to cations, so they compare only between sites with like neighbours, and to about 0.03 electron. A positive imbalance makes Vzz more positive, but uneven p orbitals, which aren't counted, often outweigh it.", "At Sr1, Sr2 and Ag, a coarser mesh of k-points may change the gradient by up to a quarter, or by 0.04 × 10²¹ V/m² where it is small."]}, "run_times": {"this_property": ["r²SCAN single point with electric field gradients (6 atoms, 2,700 k-points): 22 s on 16 vCPUs (Intel Xeon).", "r²SCAN single point with electric field gradients (6 atoms, 1,600 k-points): 61 s on 4 vCPUs (Intel Xeon).", "r²SCAN single point (6 atoms, 576 k-points): 34 s on 4 vCPUs (Intel Xeon).", "Together these used 12 vCPU-minutes."]}}